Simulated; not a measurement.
{"formula": "Fe2Mo3O12", "space_group": "P-1", "property": "Bader charges", "method": {"name": "r²SCAN+U (U = 2.5 eV on Fe and 2.7 eV on Mo), with Bader's analysis of the density", "program": "our DFT code", "known_error": "In our tests on over 100 crystals, our DFT code's and VASP's mean charges of an element differed by 0.01 e in the median, and by about 0.3 e at most, in perchlorates, where our DFT code's match a calculation with all the electrons."}, "notes": ["Sites are numbered by element in the order of the structure's list, and are given only where an element's atoms differ by 0.05 e or more.", "A Bader charge is not an oxidation state: in a salt it's usually smaller, and in an alloy it also counts how the atoms share the space.", "Our own script averages the atoms' charges, and gives any maximum of the density on a bond between two like atoms of a non-metal or metalloid to those atoms.", "The remaining notes are on the crystal's structure and ground state.", "In our tests on oxides, the gap in r²SCAN with a U missed measured ones by 0.5 eV on average, and was about as often too wide as too narrow.", "r²SCAN+U can choose the wrong magnetic order, or give one to a crystal that really has none."], "caution": "The crystal's structure or ground state is in some doubt; see the notes after the results.", "structure": {"cell": {"a": 6.719, "b": 8.55, "c": 10.334, "alpha": 106.74, "beta": 101.34, "gamma": 110.22}, "sites": [["Fe", "2i", 0.0444, 0.1982, 0.007], ["Fe", "2i", 0.3577, 0.9402, 0.5971], ["Mo", "2i", 0.1685, 0.1189, 0.3324], ["Mo", "2i", 0.1846, 0.6616, 0.2543], ["Mo", "2i", 0.3992, 0.7505, 0.8677], ["O", "2i", 0.0318, 0.7641, 0.1713], ["O", "2i", 0.0754, 0.0642, 0.1379], ["O", "2i", 0.0847, 0.9445, 0.6282], ["O", "2i", 0.1423, 0.4436, 0.143], ["O", "2i", 0.2894, 0.3451, 0.4049], ["O", "2i", 0.2016, 0.7, 0.4348], ["O", "2i", 0.2684, 0.8562, 0.9745], ["O", "2i", 0.2036, 0.5302, 0.7765], ["O", "2i", 0.3595, 0.2472, 0.0238], ["O", "2i", 0.3422, 0.0397, 0.4371], ["O", "2i", 0.4626, 0.8466, 0.7365], ["O", "2i", 0.461, 0.7977, 0.2705]], "relaxed_in": "r²SCAN+U (U = 2.5 eV on Fe and 2.7 eV on Mo)", "starting_structure": "a calculated one from the Materials Project"}, "values": {"mean_charges_e": {"Fe": 2.02, "Mo": 2.81, "O": -1.04}, "charges_of_unlike_sites_e": {"O1": -1.1, "O2": -1.15, "O3": -1.03, "O4": -1.06, "O5": -0.77, "O6": -1.0, "O7": -1.07, "O8": -0.93, "O9": -1.03, "O10": -1.18, "O11": -1.13, "O12": -0.99}, "mean_basin_volumes_Å3": {"Fe": 7.6, "Mo": 10.4, "O": 16.0}}, "ground_state": {"method": "r²SCAN+U", "program": "our DFT code", "energy_above_hull_meV_per_atom": 25, "magnetic_order": "antiferromagnetic"}, "notes_on_the_results": {"notes": ["The basins leave out 5% of the cell, where the density is under 0.001 electrons per bohr³.", "The remaining notes are on the crystal's structure and ground state.", "The crystal's relaxation moved far from the starting structure.", "The crystal lies 25 meV per atom above another structure of this formula, one from the Materials Project in space group Pbcn."]}, "run_times": {"this_property": ["Our DFT code, r²SCAN+U single point with Bader charges (68 atoms, 48 k-points, spin-polarised): 7.0 min on 16 vCPUs (Intel Xeon)."]}}